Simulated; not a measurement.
{"formula": "KNaSe3", "space_group": "Cmc2_1", "property": "band gap", "method": {"name": "HSE06, without phonons or spin–orbit coupling, but for the values that name the coupling", "program": "dft", "known_error": "In our tests on 150 semiconductors to which it gave 1 to 4 eV, HSE06 missed the measured gap by 0.3 eV on average, and was up to about 1 eV too narrow in ionic ones."}, "notes": ["Coordinates of k are in the reciprocal axes of the conventional cell."], "caution": "The crystal's structure or ground state is in some doubt; see the notes after the results.", "values": {"band_gap_eV": 1.6, "gap_type": "indirect", "valence_top_at": "zone-boundary point k = (0.5, 0.5, 0)", "conduction_bottom_at": "zone-boundary point k = (0, 1, 0)", "least_direct_gap_eV": 1.78, "least_direct_gap_at": "zone-boundary point k = (0, 1, 0)", "band_gap_with_spin_orbit_eV": 1.59}, "structure": {"cell": {"a": 7.593, "b": 9.609, "c": 7.421}, "sites": [["K", "4a", 0, 0.0769, 0], ["Na", "4a", 0, 0.3975, 0.2177], ["Se", "4a", 0, 0.2962, 0.6442], ["Se", "8b", 0.2422, 0.3368, 0.8442]], "relaxed_in": "r²SCAN+rVV10", "starting_structure": "a calculated one, made by putting other elements into a structure from the Materials Project or the Crystallography Open Database and relaxing it with the learned potential PET-OMat"}, "ground_state": {"method": "r²SCAN+rVV10", "program": "dft", "energy_above_hull_meV_per_atom": 21, "band_gap_eV": 1.05, "magnetic_order": "none"}, "notes_on_the_results": {"notes": ["The gap with spin–orbit coupling is HSE06's, less the 0.01 eV that the coupling takes from the gap in r²SCAN on this structure.", "The remaining notes are on the crystal's structure and ground state.", "The crystal's relaxation moved far from the starting structure."]}, "run_times": {"this_property": ["HSE06 single point with band energies (10 atoms, 64 k-points, bands at 3 k-points): 47 s on 16 vCPUs (Intel Xeon).", "r²SCAN single point, 2 runs (10 atoms): 11 s (36 k-points) and 22 s (144 k-points) on 4 vCPUs (Intel Xeon).", "r²SCAN single point with band energies, 3 runs (10 atoms, 36 k-points): from 13 s (bands at 54 k-points) to 24 s (bands at 10 k-points) on 4 vCPUs, summing to 56 s.", "r²SCAN+SOC single point with band energies (10 atoms, 36 k-points, with a search for the band edges over many further k-points): 20 s on 16 vCPUs (AMD EPYC).", "Together these used 24 vCPU-minutes.", "Of these, the runs added for a study of the band edges with spin–orbit coupling (methods run: r²SCAN, r²SCAN+SOC) used 11 vCPU-minutes.", "A calculation may also rest on runs that weren't added for it."]}}